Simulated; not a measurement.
{"formula": "Na2TlBiCl6", "space_group": "R3", "property": "refractive index and optical absorption", "method": {"name": "r²SCAN with spin–orbit coupling, by independent particles, with the shift that would give HSE06's gap without the coupling, and without excitons, local fields or phonons", "program": "dft", "known_error": "In our tests it missed 15 measured gaps of compounds of Tl, Pb or Bi by 0.4 eV on average, mostly too low, and eight refractive indices were 4% too high."}, "notes": ["Each transition is smeared by 0.1 eV, which limits how well an onset is placed.", "In our tests on five halides of Tl or Pb, HSE06's gap with the coupling was 0.4 to 1.0 eV narrower than the measured one.", "The remaining notes are on the crystal's structure and ground state.", "Without spin–orbit coupling, the gap in r²SCAN+rVV10 of a compound of Pb, Bi or Po can be far wider than the real one, as it is in PbTe and Bi₂Te₃.", "With spin–orbit coupling a gap in r²SCAN+rVV10 is usually too narrow, so it needn't be nearer the real one than the gap without."], "structure": {"cell": {"a": 7.154, "c": 19.075}, "sites": [["Na", "3a", 0, 0, 0], ["Na", "3a", 0, 0, 0.4821], ["Tl", "3a", 0, 0, 0.2034], ["Bi", "3a", 0, 0, 0.6797], ["Cl", "9b", 0.0109, 0.3449, 0.749], ["Cl", "9b", 0.0202, 0.5981, 0.254]], "relaxed_in": "r²SCAN+rVV10", "starting_structure": "a calculated one from the Alexandria database"}, "values": {"refractive_index_at_long_wavelengths": 1.93, "electronic_permittivity": 3.71, "refractive_index_at_589_nm": 2.01, "refractive_index_at_589_nm_by_polarisation": {"across c": 2.01, "along c": 2.0}, "birefringence_at_long_wavelengths": 0.015, "birefringence_at_589_nm": 0.017, "abbe_number": 14, "onset_of_direct_absorption_at_1_per_μm_eV": 3.39, "onset_above_band_gap_eV": 0.03, "onset_of_direct_absorption_at_10_per_μm_eV": 3.63, "direct_absorption_at_589_nm_per_μm": 0, "efficiency_of_an_ideal_solar_cell_0.5_μm_thick_by_direct_absorption_percent": 1.7}, "ground_state": {"method": "r²SCAN+rVV10", "program": "dft", "energy_above_hull_meV_per_atom": 28, "magnetic_order": "none"}, "notes_on_the_results": {"notes": ["Every transition is moved up by 0.50 eV, which without the coupling would make the least direct gap 4.69 eV, as in HSE06. The coupling narrows r²SCAN's least direct gap by 1.30 eV, to 2.89 eV, which the shift makes 3.39 eV. It narrows r²SCAN's band gap by 1.20 eV, and the same change turns the 4.56 eV in HSE06 into 3.36 eV.", "Up to 10 eV, the mean ε₂, smoothed by 0.1 eV, has peaks of 3.2 at 4.0 eV, 5.0 at 5.2 eV and 4.9 at 7.1 eV.", "Without the coupling, by the same functional and shift, absorption would reach 1 per μm at 4.69 eV, which is 0.13 eV above its band gap of 4.56 eV; the index at 589 nm would be 1.95; the Abbe number would be 20.7; a film's efficiency would be 0.0%."]}, "run_times": {"this_property": ["r²SCAN single point, 2 runs (10 atoms): 10 s (50 k-points) and 22 s (162 k-points) on 4 vCPUs (Intel Xeon).", "r²SCAN single point with band energies, 4 runs (10 atoms, 50 k-points): from 16 s (bands at 15 k-points) to 31 s (bands at 41 k-points) on 4 vCPUs (Intel Xeon), summing to 87 s.", "HSE06 single point with band energies (10 atoms, 25 k-points, bands at 5 k-points): 14 s on 16 vCPUs (Intel Xeon).", "r²SCAN+SOC single point with band energies (10 atoms, 50 k-points, with a search for the band edges over many further k-points): 9 s on 16 vCPUs (Intel Xeon).", "r²SCAN+SOC single point with independent-particle optics (10 atoms, 4×4×4 k-mesh, 12×12×12 k-mesh for the optics, 190 bands): 6.4 min on 16 vCPUs (Intel Xeon).", "r²SCAN single point with independent-particle optics (10 atoms, 4×4×4 k-mesh, 12×12×12 k-mesh for the optics, 95 bands): 68 s on 16 vCPUs (Intel Xeon).", "r²SCAN single point with independent-particle optics (10 atoms, 4×4×4 k-mesh, 95 bands, k·p interpolation between the k-points): 50 s on 4 vCPUs (Intel Xeon).", "Together these used 2.3 vCPU-hours."]}}